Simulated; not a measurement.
{"formula": "TaNi2P", "space_group": "Pnma", "property": "plasma frequency and Fermi velocity", "method": {"name": "r²SCAN", "program": "The DFT code and BoltzTraP2 26.3.1", "known_error": "In our tests on 28 metals, its plasma frequencies missed the measured ones by 13% in the median and were mostly too high, most of all in the magnets Fe and FeSn, at 1.7 and 2.6 times the measured."}, "notes": ["BoltzTraP2 interpolated the bands from 3210 irreducible k-points. The sums over the Fermi surface are at 300 K, without spin–orbit coupling. The plasma frequency is Drude's, unscreened. All electrons are taken to have one mean free path λ, which isn't calculated. Correlations that make electrons heavier are left out."], "values": {"plasma_frequency_eV": 1.58, "rms_fermi_velocity_1e5_m_per_s": 2.55, "resistivity_times_mean_free_path_1e-16_ohm_m2": 55.7, "lowest_plasma_frequency_eV": 1.48, "highest_plasma_frequency_eV": 1.67, "resistivity_times_mean_free_path_along_best_axis_1e-16_ohm_m2": 47.9, "resistivity_times_mean_free_path_along_worst_axis_1e-16_ohm_m2": 62.8}, "structure": {"cell": {"a": 5.956, "b": 3.637, "c": 9.011}, "sites": [["Ta", "4c", 0.2445, 0.25, 0.181], ["Ni", "4c", 0.3342, 0.25, 0.4716], ["Ni", "4c", 0.4449, 0.25, 0.9044], ["P", "4c", 0.0729, 0.25, 0.8381]], "relaxed_in": "r²SCAN", "starting_structure": "a calculated one from the Alexandria database"}, "ground_state": {"method": "r²SCAN", "program": "dft", "energy_above_hull_meV_per_atom": 11, "magnetic_order": "none"}, "notes_on_the_results": {"notes": ["The plasma frequency is 1.67 eV along b, 1.59 along a and 1.48 along c, with a root mean square of 1.58. On their own k-mesh, these sums have 0.18 states per eV and atom at the Fermi level.", "The resistivity times λ is 47.9 × 10⁻¹⁶ Ω m² along b, 58.5 along a and 62.8 along c, with a harmonic mean of 55.7."]}, "run_times": {"this_property": ["r²SCAN single point with band energies, 13 runs (16 atoms, 240 k-points): from 15 s (bands at 84 k-points) to 39 s (bands at 802 k-points) on 16 vCPUs (AMD EPYC), summing to 6.8 min.", "BoltzTraP2, band interpolation and Boltzmann transport, 4 runs (16 atoms, 6 bands): from 3 s (84 irreducible k-points) to 8 s (1,222 irreducible k-points) on 4 vCPUs (AMD EPYC), summing to 18 s.", "BoltzTraP2, band interpolation and Boltzmann transport (16 atoms, 6 bands, 3,210 irreducible k-points): 39 s on 32 vCPUs (AMD EPYC).", "Together these used 2.2 vCPU-hours."]}}